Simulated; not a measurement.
{"formula": "SrSn3S4", "space_group": "Pm", "property": "spin–orbit splittings at the band edges", "method": {"name": "r²SCAN with spin–orbit coupling", "program": "dft", "known_error": "In our tests on 11 semiconductors with no atom heavier than tellurium, r²SCAN's split-off energies were typically 5% under the measured ones (in Carrier and Wei, arXiv:cond-mat/0403409), while its gaps are usually too narrow, and its spin splittings have had only one test against measurement (Sakano et al., arXiv:1205.3005)."}, "notes": ["The bands, and so the gap, were made self-consistent with spin–orbit coupling, with no atom moved.", "Coordinates of k are in the reciprocal axes of the conventional cell.", "The remaining notes are on the crystal's structure and ground state.", "The gap in r²SCAN+rVV10 is typically 20 to 30% too narrow, by our tests."], "caution": "The crystal's structure or ground state is in some doubt; see the notes after the results.", "structure": {"cell": {"a": 6.173, "b": 4.136, "c": 8.288, "beta": 111.85}, "sites": [["Sr", "1a", 0, 0, 0], ["Sn", "1a", 0.4465, 0, 0.5066], ["Sn", "1b", 0.4094, 0.5, -0.0634], ["Sn", "1b", 0.8704, 0.5, 0.4354], ["S", "1a", 0.116, 0, 0.6371], ["S", "1a", 0.6066, 0, 0.1368], ["S", "1b", 0.1704, 0.5, 0.2889], ["S", "1b", 0.6764, 0.5, 0.776]], "relaxed_in": "r²SCAN+rVV10", "starting_structure": "a calculated one from the Alexandria database"}, "values": {"r²SCAN_gap_without_the_coupling_eV": 1.33, "r²SCAN_gap_with_the_coupling_eV": 1.23, "valence_top_at": "near k = (0.07, 0, −0.14)", "conduction_bottom_at": "near k = (0.18, 0, −0.27)", "valence_spin_splitting_meV": 28, "valence_spin_splitting_coefficient_α_eV_Å": 0.31, "conduction_spin_splitting_meV": 120}, "ground_state": {"method": "r²SCAN+rVV10", "program": "dft", "energy_above_hull_meV_per_atom": 39, "magnetic_order": "none"}, "notes_on_the_results": {"notes": ["Without the coupling, neither edge is a threefold level that lies clear of the other bands, so no split-off energy is given.", "Spins at the valence edge: the band's two branches lie 28 meV apart. The edge lies 0.110 Å⁻¹ from Γ, where time reversal makes them meet, and 12 meV higher than the band there. Near Γ they part by 2αk, with a linear coefficient α of 0.31 eV Å across [3 0 −1] and next to nothing along it. The edge's offset is partly in a direction with less splitting, and parts the levels only as 0.045 Å⁻¹ would at the largest α. The spins circle round the point at right angles to k, in Rashba's pattern. Their component along any one axis makes up at most 53% of their squared length, with each direction of k weighted by its splitting squared. Rashba's pattern makes up 99% of the spins' squared length, with the same weights.", "Spins at the conduction edge: the band's two branches lie 122 meV apart. The edge is a valley away from the k-points at which time reversal makes them meet, so it has no linear coefficient. Of such points the band comes nearest to the edge at the zone-boundary point k = (0.5, 0, −0.5), 182 meV higher, near which its branches part by 2αk, with α of 0.48 eV Å roughly along [2 0 3], 0.41 along [0 1 0], and next to nothing at right angles to both.", "The remaining notes are on the crystal's structure and ground state.", "The crystal's relaxation moved far from the starting structure.", "Another structure of this formula, one from OQMD in space group Pm too but with its atoms arranged differently, lies 6 meV per atom below the crystal."]}, "run_times": {"this_property": ["r²SCAN single point, 2 runs (8 atoms): 9 s (50 k-points) and 19 s (210 k-points) on 4 vCPUs (AMD EPYC).", "r²SCAN single point with band energies, 3 runs (8 atoms, 50 k-points): from 9 s (bands at 17 k-points) to 23 s (bands at 120 k-points) on 4 vCPUs (AMD EPYC), summing to 43 s.", "r²SCAN+SOC single point with band energies (8 atoms, 50 k-points, with a search for the band edges over many further k-points): 28 s on 16 vCPUs (AMD EPYC).", "Together these used 12 vCPU-minutes."]}}